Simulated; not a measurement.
{"formula": "Ru2Pt", "space_group": "P-3m1", "property": "optical response and colour of a metal", "method": {"name": "r²SCAN", "program": "our DFT code", "known_error": "In our tests on 21 metals, its reflectance near 633 nm missed the measured one by 4 percentage points in the median, but by 19 to 28 in copper, TiN and AuAl₂, and in an earlier test by 38 in VN."}, "notes": ["The spectrum is that of independent particles, without local fields or spin–orbit coupling. The free electrons' damping isn't calculated, but taken as 0.1 eV. The transitions between bands are smeared by 0.1 eV, and their lifetimes, which would smooth peaks and dips, are left out.", "A reflectance is a flat surface's at normal incidence, and the colour is that of its mirror reflection in daylight. They and ε are means over polarisations. The film is free-standing and has that mean ε, and the sunlight is AM1.5G. The sphere is far smaller than the wavelength, and a value for a range is a mean over photon energy.", "The lowest plasmon is taken as the first energy at which ε₁ rises through zero with an ε₂ under 2, or under 5 if that zero is sharp."], "caution": "The crystal's structure or ground state is in some doubt; see the notes after the results.", "structure": {"cell": {"a": 2.707, "c": 6.689}, "sites": [["Ru", "2d", "1/3", "2/3", 0.3475], ["Pt", "1a", 0, 0, 0]], "relaxed_in": "r²SCAN", "starting_structure": "a calculated one from the Alexandria database"}, "values": {"unscreened_plasma_energy_of_free_electrons_eV": 8.18, "least_unscreened_plasma_energy_over_polarisations_eV": 6.22, "polarisation_of_plasmon_and_onset": "across c", "lowest_plasmon_eV": null, "interband_onset_eV": null, "reflectance_percent": {"450 nm": 74, "550 nm": 79, "633 nm": 81, "650 nm": 81}, "permittivity_at_633_nm": {"ε1": -37, "ε2": 40}, "interband_ε2": {"0.5 eV": 132, "0.75 eV": 101, "1 eV": 82, "1.25 eV": 66, "1.5 eV": 72, "2 eV": 37, "3 eV": 21, "5 eV": 5.8}, "plasmonic_quality_−ε1/ε2_at_633_nm": 0.92, "colour_CIELAB": {"L*": 91, "a*": 1, "b*": 3, "C*": 3}, "sunlight_absorbed_by_an_opaque_piece_percent": 21, "daylight_through_a_10_nm_film_percent": 9, "width_of_hyperbolic_range_eV": 0.0, "absorption_of_a_small_sphere_in_water_um2_per_um3": {"400 to 700 nm": 6.3, "700 to 1350 nm": 1.6}, "mean_interband_ε2_from_800_to_2500_nm": 87}, "ground_state": {"method": "r²SCAN", "program": "our DFT code", "energy_above_hull_meV_per_atom": 49, "magnetic_order": "none"}, "repeats": [{"of": "a metal's optical spectrum", "report": ["Where the record gives no value, any figure that this repeat has for it isn't a value either.", "Optical spectrum by independent particles, in VASP with r²SCAN, on the structure that r²SCAN relaxed in our DFT code, without local fields or spin–orbit coupling. It takes from our DFT code what the highest bands add to ε₁. The free electrons' damping isn't calculated, but taken as 0.1 eV. VASP smears the transitions by 0.2 eV, against 0.1 in our DFT code, so more of the lowest ones' absorption can show at 0.5 eV.", "The free electrons' plasma energy is 8.02 eV (8.8 across c and 6.3 along c). The plasmon is given for light polarised across c, where the crystal conducts best. That polarisation's ε₁ first rises through zero at 9.26 eV, but with an ε₂ of 2.6 that is too damped to count as a plasmon. With such a loss a zero counts only if its width is under a fifth of its energy, and this one's width is 6.18 eV. That polarisation has no plasmon up to 24 eV.", "The transitions between bands give a mean ε₂ of 132 at 0.5 eV, 84 at 1 eV, 39 at 2 eV, 21 at 3 eV and 5.8 at 5 eV. For light polarised across c, their ε₂ is already over 1 at 0.3 eV, the lowest energy that is looked at, so no onset is given.", "At 633 nm (1.96 eV) the mean ε is −35 + 42i, so that −ε₁/ε₂ is 0.84, and a flat surface reflects 80%, as a mean over polarisations. By axis it reflects 81% across c and 78% along c, a contrast of 3 points.", "It reflects 74% at 450 nm, 78% at 550 nm and 80% at 650 nm. In daylight that is a lightness L* of 91, with a* = 1 (red is positive and green negative) and b* = 3 (yellow is positive and blue negative), for a chroma of 3.", "An opaque piece absorbs 21% of sunlight (AM1.5G), and a free film 10 nm thick, with its ε averaged over directions, would pass 9% of daylight.", "A sphere of it in water, far smaller than the wavelength, has a cross-section for absorption, in μm² for each μm³, of 6.4 from 400 to 700 nm and 1.7 from 700 to 1350 nm, as means over photon energy. It has no strong, clear peak between 0.5 and 5 eV, but rises to 50 by 5 eV. The sphere's plasmon needs ε₁ near −3.5 and a small ε₂.", "From 800 to 2500 nm the transitions between bands give a mean ε₂ of 88. Within that range their ε₂ is 132 at 0.5 eV, 103 at 0.75 eV, 84 at 1 eV, 70 at 1.25 eV and 69 at 1.5 eV.", "Between 0.3 and 8 eV, ε₁ has opposite signs for two polarisations over no range that is 0.05 eV wide, so it isn't hyperbolic.", "These values are from the mean of the spectra on several k-meshes, whose plasma energies are 8.0, 8.0 and 8.0 eV."]}], "notes_on_the_results": {"notes": ["The free electrons' plasma energy is 8.18 eV (9.0 across c and 6.2 along c). The plasmon is given for light polarised across c, where the crystal conducts best. That polarisation's ε₁ first rises through zero at 9.31 eV, but with an ε₂ of 2.6 that is too damped to count as a plasmon. With such a loss a zero counts only if its width is under a fifth of its energy, and this one's width is 6.55 eV. That polarisation has no plasmon up to 24 eV.", "For light polarised across c, the ε₂ of the transitions between bands is already over 1 at 0.3 eV, the lowest energy that is looked at, so no onset is given.", "At 633 nm, depending on the polarisation, it reflects 82% across c and 79% along c, a contrast of 3 points.", "The absorption of a small sphere of it in water has no strong, clear peak between 0.5 and 5 eV, but rises to 49 μm² per μm³ by 5 eV. The sphere's plasmon needs ε₁ near −3.5 and a small ε₂.", "The remaining notes are on the crystal's structure and ground state.", "Another structure of this formula, one from Alexandria in space group I4/mmm, lies 40 meV per atom below the crystal."]}, "run_times": {"this_property": ["Our DFT code, r²SCAN single point with independent-particle optics (3 atoms, 1,701 k-points, 57 bands, k·p interpolation between the k-points): 54 s on 4 vCPUs (Intel Xeon)."]}}